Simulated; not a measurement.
{"formula": "Sc5In2Si2", "space_group": "Cmce", "property": "orbital make-up of the electronic states", "method": {"name": "r²SCAN, with Löwdin's projections of the states", "program": "our DFT code", "known_error": "In our tests on 61 crystals, our DFT code and VASP agreed within 0.05 eV on a centre and 1 point on a share nine times in ten, but another choice of orbitals often changes a share by 10 to 60% of itself, and typically moves a centre by 0.1 eV, or by 0.3 for an early metal's d and 0.7 for a metal's p."}, "notes": ["Our DFT code projects the states on free atoms' orbitals, made orthogonal by Löwdin's method, and our own script averages over energy, so counts and shares are approximate.", "A shell's centre is the mean energy of the middle 80% of its filled states, over all its element's atoms, and its marks are the means around their 10% and 90% points. Its count includes its share of the bonds, so a formally empty shell has one too.", "Energies are from the Fermi level, and states are counted down to −17 eV. A shell may have gaps between its marks, so its centre is a mean and needn't be a level. Weight in a distant band can pull a mark far out, and the centre too.", "Densities of states are of both spins, and are converged to about 5%, except beside narrow peaks and in dips. Those at the Fermi level are averaged over about 0.1 eV, so beside a steep edge they take in its tail.", "The rest of the states lies in shells that aren't named, such as most elements' outer s, or in no orbital, as between the atoms. Most metals' empty p shells aren't projected on, so their neighbours' counts and shares take in part of that weight.", "The d shell of Sc is wide enough to take in part of the neighbours' states, so its weight in the filled states and at the Fermi level can be too high.", "These states are calculated without spin–orbit coupling, which would split In 5p."], "values": {"filled_shells": {"Sc 3d": {"electrons_per_atom": 1.9, "centre_eV": -1.62, "lower_mark_eV": -5.1, "upper_mark_eV": -0.2}, "In 5s": {"electrons_per_atom": 1.3, "centre_eV": -5.66, "lower_mark_eV": -7.1, "upper_mark_eV": -3.1}, "In 5p": {"electrons_per_atom": 2.5, "centre_eV": -1.9, "lower_mark_eV": -4.9, "upper_mark_eV": -0.5}, "Si 3p": {"electrons_per_atom": 3.3, "centre_eV": -2.76, "lower_mark_eV": -5.2, "upper_mark_eV": -1.2}}, "states_at_the_fermi_level_per_eV_per_atom": 0.84, "mean_states_per_eV_per_atom_in_ranges_from_the_fermi_level": {"−1.5 to 0 eV": 0.62, "−0.3 to 0 eV": 0.72, "0 to 0.3 eV": 0.75, "0 to 1.5 eV": 0.81}, "shares_at_the_fermi_level_percent": {"Sc 3d": 74, "In 5p": 16, "Si 3p": 3, "In 5s": 1, "the rest": 6}, "states_at_the_fermi_level_per_eV_per_atom_of_its_element": {"Sc 3d": 1.12, "In 5s": 0.043, "In 5p": 0.59, "Si 3p": 0.12}}, "structure": {"cell": {"a": 14.938, "b": 7.181, "c": 7.144}, "sites": [["Sc", "4a", 0, 0, 0], ["Sc", "16g", 0.1215, 0.1808, 0.3213], ["In", "8d", 0.2223, 0, 0], ["Si", "8f", 0, 0.1225, 0.6238]], "relaxed_in": "r²SCAN", "starting_structure": "a calculated one from the Alexandria database"}, "ground_state": {"method": "r²SCAN", "program": "our DFT code", "energy_above_hull_meV_per_atom": 53, "magnetic_order": "none"}, "notes_on_the_results": {"notes": ["Within 1.5 eV of the Fermi level the density of states, per eV and atom and averaged over about 0.1 eV, is highest (0.96) at −1.40 eV. It stays above half of that from −2.38 to −1.23 eV, which reaches beyond those 1.5 eV. Within 1.5 eV of the Fermi level it is lowest (0.39) at −0.75 eV."]}, "run_times": {"this_property": ["Our DFT code, r²SCAN single point with density of states (18 atoms, 180 k-points, 900-point k-mesh for the density of states): 48 s on 16 vCPUs (AMD EPYC)."]}}